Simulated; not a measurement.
{"formula": "In3Sn2GeTe6", "space_group": "C2/m", "property": "electric field gradients and quadrupole couplings", "method": {"name": "r²SCAN+rVV10", "program": "dft", "known_error": "In our tests on 74 crystals, 83 quadrupole couplings of various elements lay typically 10% from the measured ones, and within 25% four times in five, though small ones can be far off."}, "notes": ["The gradients are for atoms at rest. Vzz is the tensor's principal value of largest size. A coupling is the size of eQVzz/h, for the isotope's tabulated quadrupole moment Q (Stone, IAEA, INDC(NDS)-0833, 2021). A site's number counts its element's sites in the structure's order.", "Spin–orbit coupling is left out, which can move the gradients at and beside In, Sn and Te. In our tests it moved some heavy elements' by next to nothing, and Bi's in Bi₂Se₃ by over half."], "caution": "Some of these results are doubtful; see the notes after them.", "structure": {"cell": {"a": 19.123, "b": 4.366, "c": 8.789, "beta": 103.54}, "sites": [["In", "2a", 0, 0, 0], ["In", "4i", 0.3323, 0, 0.6665], ["Sn", "4i", 0.3354, 0, 0.1698], ["Ge", "2c", 0, 0, 0.5], ["Te", "4i", 0.1631, 0, 0.5784], ["Te", "4i", 0.1669, 0, 0.0856], ["Te", "4i", 0.498, 0, 0.7389]], "relaxed_in": "r²SCAN+rVV10", "starting_structure": "a calculated one from the Alexandria database"}, "values": {"sites": {"In1": {"Vzz_1e21_V_per_m2": -1.42, "asymmetry": 0.63, "Vzz_axis": "towards a neighbouring Te", "isotope": "115In", "quadrupole_coupling_size_MHz": 26.5, "highest_NQR_line_MHz": 4.27}, "In2": {"Vzz_1e21_V_per_m2": 0.89, "asymmetry": 0.1, "Vzz_axis": "at 18° to its shortest bond (to Te)", "isotope": "115In", "quadrupole_coupling_size_MHz": 16.6, "highest_NQR_line_MHz": 2.76}, "Sn": {"Vzz_1e21_V_per_m2": null}, "Ge": {"Vzz_1e21_V_per_m2": null}, "Te1": {"Vzz_1e21_V_per_m2": 2.02, "asymmetry": 0.5}, "Te2": {"Vzz_1e21_V_per_m2": null}, "Te3": {"Vzz_1e21_V_per_m2": null}}}, "ground_state": {"method": "r²SCAN+rVV10", "program": "dft", "energy_above_hull_meV_per_atom": 70, "magnetic_order": "none"}, "notes_on_the_results": {"notes": ["In 10²¹ V/m², Vzz comes out as −0.61 (asymmetry 0.25) at Sn, −0.36 (asymmetry 0.88) at Ge, −1.15 (asymmetry 0.98) at Te2 and +0.89 (asymmetry 0.52) at Te3. That isn't given as a value, since it changes much with the k-points.", "At In1, a coarser mesh of k-points changes the gradient by 10%.", "At In2, a coarser mesh of k-points changes the gradient by 12%.", "By Löwdin's projections, In1's p orbital along the axis of Vzz holds 0.51 electrons, and the two across it 0.51 each on average; In2's p orbital along the axis of Vzz holds 0.52 electrons, and the two across it 0.53 each on average. These counts move charge from anions to cations, so they compare only between sites with like neighbours, and to about 0.03 electron. In our tests an imbalance of under 0.2 electron followed the gradient poorly.", "At Te1, a coarser mesh of k-points may change the gradient by up to a quarter, or by 0.04 × 10²¹ V/m² where it is small.", "Where the asymmetry is near 1, Vzz's sign and axis say little."]}, "run_times": {"this_property": ["r²SCAN+rVV10 single point with electric field gradients, 2 runs (12 atoms): 18 s (288 k-points) and 29 s (600 k-points) on 16 vCPUs (AMD EPYC).", "r²SCAN+rVV10 single point (12 atoms, 288 k-points): 23 s on 16 vCPUs (AMD EPYC).", "Together these used 19 vCPU-minutes."]}}